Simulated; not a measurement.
{"material": "HfZn₂ on Ge(111)", "family": "metallic compounds on silicon and germanium", "design": {"semiconductor": "Ge", "face": "(111)", "contact": "HfZn2"}, "name": "HfZn₂ on Ge(111)", "semiconductor": "Ge", "semiconductor_face": "(111)", "contact": "HfZn2", "contact_structure": "relaxed from COD 7221109", "contact_space_group": "Fd-3m", "spin": "none, so any magnetic order is left out", "terminating_element": null, "segregated_element": null, "method": "Periodic cells of alternating semiconductor and contact, each with two interfaces and its own orientation of the contact, which takes the strain. The learned potential PET-MAD chose each cell's endings and arrangement. Our DFT code then relaxed all but the semiconductor's middle in r²SCAN (PAW, 480 eV). A barrier joins r²SCAN's Fermi level to the bulk's HSE06 band edges through the electrostatic potential in that middle, with spin–orbit coupling in the valence edge. It and the interface energy are means of the cell's two interfaces. The interface energy is against the bulk semiconductor and the strained contact, whose strain energy is the learned potential's, at the chemical potentials given, which are in the middle of any range that is left free, and against the pure element for any added atoms. That with no reservoir has each cell at the potentials that favour it least, of those that the two crystals allow. A relaxation has settled once its forces are under 0.12 eV/Å and the next step promises under 0.03 eV, or once they are under 0.35 eV/Å and two steps have gained under 0.03 eV.", "check_against_measurements": {"summary": "This method failed its comparison with measurements on such contacts. Against published barriers of 12 compound contacts on Si and Ge, half of them sputtered nitrides and most with one reading, it was 0.30 eV off (root mean square). The difference between two contacts was 0.36 eV off, which is worse than the 0.26 eV of predicting none, and had the right sign in only 7 of 18 pairs that differ by 0.2 eV or more. Three of the nitrides, including the worst miss, had an amorphous layer at the interface, which the calculation lacks, but it fails without them too. SiGe and interface energies are unchecked. So these values are this method's, and aren't known to be a real contact's.", "properties": {}}, "known_limit": "In the comparison with measurements, six of the seven contacts on Ge whose electron barriers were calculated under 0.35 eV measure 0.49 to 0.60 eV. So a low calculated electron barrier on Ge, or a high one for holes, is probably not a real contact's.", "notes": ["every interface is clean and at 0 K; the search lets the outer 3 to 4 Å of each crystal mix, which for a reactive metal can take up most or all of the contact, as that may be only 11 Å thick", "the search is short and can miss the lowest arrangement, and the barriers have no image lowering or band bending", "the k-mesh is shifted to leave out the zone's centre, so states at a band's very edge aren't sampled; a negative barrier means that the Fermi level lies in the band, and its size is rough", "VASP supplied the band edges' small steps from the k-mesh to the true extrema, and the spin–orbit shift"], "caution": "Some of these results are doubtful; see the notes after them.", "electron_barrier_eV": 0.42, "hole_barrier_eV": 0.24, "hse06_band_gap_eV": 0.65, "interface_energy_J_per_m2": 0.43, "interface_energy_with_no_reservoir_J_per_m2": 0.65, "values_are": "means over the cells", "cells_without_a_result": 0, "barrier_standard_error_eV": 0.1, "barrier_standard_error_is": "from the 0.14 eV by which such a contact's cells usually scatter", "chemical_potentials_against_the_elements_eV": {"Ge": 0.0, "Hf": -0.38, "Zn": -0.19}, "cells": [{"contact_face": "(111)", "contact_strains_percent": [3.1, 3.1], "area_angstrom2": 97.6, "formula": "Ge105Hf31Zn48", "electron_barrier_eV": 0.47, "hole_barrier_eV": 0.18, "interface_energy_J_per_m2": 0.39, "rough_electron_barriers_at_the_semiconductors_upper_and_lower_faces_from_the_field_in_its_middle_eV": [0.4, 0.54], "depth_of_the_deepest_atom_whose_bonding_differs_from_the_bulks_angstrom": 4.1, "k_mesh": [4, 4, 1], "largest_force_eV_per_angstrom": 0.063, "relaxation_settled": true, "thickest_mixed_layer_angstrom": 2.3, "contact_atoms": 79, "contact_atoms_over_3.6_angstrom_from_the_semiconductors": 48, "structure_from_the_learned_potential": {"lattice_angstrom": [[-2.007, 10.427, 0.0], [-8.027, -6.951, 0.0], [-0.847, -4.065, 38.066]], "species": ["Hf", "Hf", "Hf", "Hf", "Zn", "Zn", "Zn", "Zn", "Zn", "Zn", "Zn", "Zn", "Zn", "Zn", "Zn", "Zn", "Hf", "Hf", "Ge", "Hf", "Hf", "Ge", "Ge", "Ge", "Ge", "Hf", "Ge", "Ge", "Ge", "Ge", "Hf", "Ge", "Ge", "Ge", "Ge", "Ge", "Ge", "Ge", "Ge", "Ge", "Ge", "Ge", "Ge", "Ge", "Ge", "Ge", "Ge", "Ge", "Ge", "Ge", "Ge", "Ge", "Ge", "Ge", "Ge", "Ge", "Ge", "Ge", "Ge", "Ge", "Ge", "Ge", "Ge", "Ge", "Ge", "Ge", "Ge", "Ge", "Ge", "Ge", "Ge", "Ge", "Ge", "Ge", "Ge", "Ge", "Ge", "Ge", "Ge", "Ge", "Ge", "Ge", "Ge", "Ge", "Ge", "Ge", "Ge", "Ge", "Ge", "Ge", "Ge", "Ge", "Ge", "Ge", "Ge", "Ge", "Ge", "Ge", "Ge", "Ge", "Ge", "Ge", "Ge", "Ge", "Ge", "Ge", "Ge", "Ge", "Ge", "Ge", "Ge", "Ge", "Ge", "Ge", "Ge", "Ge", "Ge", "Ge", "Ge", "Hf", "Ge", "Ge", "Ge", "Ge", "Ge", "Ge", "Ge", "Ge", "Hf", "Hf", "Hf", "Hf", "Zn", "Zn", "Zn", "Zn", "Hf", "Hf", "Hf", "Hf", "Zn", "Zn", "Zn", "Zn", "Zn", "Zn", "Zn", "Zn", "Zn", "Zn", "Zn", "Zn", "Hf", "Hf", "Hf", "Hf", "Zn", "Zn", "Zn", "Zn", "Hf", "Hf", "Hf", "Hf", "Zn", "Zn", "Zn", "Zn", "Zn", "Zn", "Zn", "Zn", "Zn", "Zn", "Zn", "Zn", "Hf", "Hf", "Hf", "Hf", "Zn", "Zn", "Zn", "Zn"], "cartesian_positions_angstrom": [[-4.624, 0.752, -16.497], [-9.58, 2.493, -16.483], [-8.626, -2.674, -16.416], [-5.609, 5.95, -16.322], [-2.048, 0.019, -15.18], [-4.223, -1.905, -15.098], [-8.197, -5.293, -15.068], [-3.523, 7.658, -15.052], [-2.548, 2.464, -15.031], [-9.109, -0.093, -15.026], [-7.104, 1.662, -14.994], [-5.176, 3.37, -14.99], [-3.045, 5.155, -14.999], [-6.622, -1.035, -14.941], [-6.125, -3.595, -14.894], [-7.599, 4.227, -14.85], [-4.666, 0.771, -13.397], [-9.647, 2.438, -13.334], [-2.63, -1.368, -13.254], [-8.619, -2.696, -13.176], [-5.193, 6.079, -12.998], [-3.524, 3.551, -12.945], [-7.039, -5.2, -12.795], [-2.223, 6.593, -12.71], [-7.095, 2.08, -12.517], [-1.726, 1.186, -12.498], [-6.339, -1.276, -12.401], [-5.589, -3.594, -11.474], [-8.182, 0.067, -11.31], [-5.658, 3.675, -11.224], [-3.927, -1.232, -10.981], [-3.038, 9.583, -10.881], [-3.895, 1.708, -10.894], [-1.726, 3.294, -10.863], [-3.95, 7.2, -10.826], [-5.982, -3.5, -8.862], [-8.052, 0.013, -8.746], [-6.042, 3.48, -8.714], [-2.084, 10.352, -8.675], [-4.008, 0.12, -8.625], [-1.957, 3.503, -8.471], [-3.947, 6.874, -8.438], [-8.062, 4.627, -7.879], [-4.006, -2.338, -7.839], [-7.935, -2.284, -7.832], [-6.07, 1.176, -7.815], [-4.046, 4.558, -7.749], [-1.962, 8.096, -7.732], [-1.977, 1.159, -7.734], [-8.027, -2.317, -5.325], [-2.007, 8.11, -5.325], [-6.02, 1.158, -5.325], [-8.027, 4.634, -5.325], [-2.007, 1.158, -5.325], [-4.013, 4.634, -5.325], [-4.013, -2.317, -5.325], [-6.02, -1.158, -4.506], [-8.027, 2.317, -4.506], [-4.013, 2.317, -4.506], [-6.02, 5.793, -4.506], [-8.027, -4.634, -4.506], [-2.007, 5.793, -4.506], [-2.007, -1.158, -4.506], [-6.02, -1.158, -2.048], [-8.027, 2.317, -2.048], [-4.013, 2.317, -2.048], [-6.02, 5.793, -2.048], [-8.027, -4.634, -2.048], [-2.007, 5.793, -2.048], [-2.007, -1.158, -2.048], [-4.013, 0.0, -1.229], [-6.02, 3.476, -1.229], [-2.007, 3.476, -1.229], [-4.013, 6.951, -1.229], [-6.02, -3.476, -1.229], [-8.027, 0.0, -1.229], [-2.007, 10.427, -1.229], [-4.013, 0.0, 1.229], [-6.02, 3.476, 1.229], [-2.007, 3.476, 1.229], [-4.013, 6.951, 1.229], [-6.02, -3.476, 1.229], [-8.027, 0.0, 1.229], [0.0, 0.0, 1.229], [-2.007, 1.158, 2.048], [-4.013, 4.634, 2.048], [-8.027, -2.317, 2.048], [-2.007, 8.11, 2.048], [-4.013, -2.317, 2.048], [-6.02, 1.158, 2.048], [-8.027, 4.634, 2.048], [-2.007, 1.158, 4.506], [-4.013, 4.634, 4.506], [-8.027, -2.317, 4.506], [-2.007, 8.11, 4.506], [-4.013, -2.317, 4.506], [-6.02, 1.158, 4.506], [-8.027, 4.634, 4.506], [-8.027, -4.634, 5.325], [-2.007, 5.793, 5.325], [-6.02, -1.158, 5.325], [-8.027, 2.317, 5.325], [-2.007, -1.158, 5.325], [-4.013, 2.317, 5.325], [-6.02, 5.793, 5.325], [-6.061, -1.245, 7.733], [-6.081, 5.825, 7.727], [-8.053, 2.354, 7.747], [-4.074, 2.393, 7.781], [-2.055, 5.723, 7.813], [-2.002, -1.206, 7.874], [-7.932, -4.63, 7.887], [-8.137, 0.051, 8.574], [-4.009, 0.08, 8.617], [-1.999, 3.388, 8.649], [-6.114, 3.558, 8.66], [-4.086, 6.836, 8.681], [-10.016, 3.438, 8.746], [-5.925, -3.549, 8.995], [-6.008, -0.919, 10.354], [-3.373, -1.564, 11.005], [-6.797, 4.335, 10.974], [-1.85, 2.713, 11.015], [-4.665, 6.1, 11.022], [-8.551, 0.192, 11.056], [-9.189, 2.771, 11.042], [-4.144, 0.996, 11.076], [-7.863, -2.635, 11.203], [-5.294, -3.396, 12.026], [-1.551, 0.17, 12.193], [-6.523, 1.871, 12.218], [-2.334, 5.331, 12.29], [-8.595, 4.415, 12.815], [-3.609, 2.697, 12.824], [-4.255, 7.726, 12.884], [-7.26, -0.949, 12.942], [-5.47, 4.804, 13.341], [-4.47, -0.458, 13.392], [-9.494, 1.356, 13.383], [-8.485, -3.936, 13.413], [-2.479, 1.337, 14.833], [-7.484, 3.081, 14.832], [-3.93, -3.035, 14.838], [-8.934, -1.278, 14.885], [-5.934, -4.75, 14.878], [-4.981, 2.198, 14.892], [-1.953, -1.254, 14.904], [-7.982, -6.495, 14.916], [-2.926, 3.946, 14.912], [-3.416, 6.53, 14.925], [-6.977, 0.488, 14.938], [-6.431, -2.177, 14.96], [-4.453, -0.402, 16.481], [-8.454, -3.884, 16.485], [-5.45, 4.799, 16.447], [-9.463, 1.34, 16.484], [-2.413, 5.387, 16.961], [-6.473, 1.933, 16.958], [-1.459, 0.193, 16.954], [-5.415, -3.318, 16.954], [-4.445, 7.702, 17.432], [-8.456, 4.229, 17.45], [-3.444, 2.492, 17.436], [-7.457, -0.981, 17.477], [-1.93, 6.843, 19.02], [-5.957, 3.351, 19.017], [-0.937, 1.62, 19.023], [-4.956, -1.849, 19.008], [-3.94, 5.099, 18.994], [-7.951, 1.627, 19.048], [-2.944, -0.103, 19.02], [-6.951, -3.592, 19.007], [-1.431, 4.232, 19.025], [-5.456, 0.765, 19.038], [-2.437, 9.453, 19.025], [-6.456, 5.961, 18.996], [-4.441, 7.727, 20.474], [-8.476, 4.192, 20.551], [-3.457, 2.491, 20.513], [-7.458, -0.959, 20.566], [-8.427, -3.892, 21.065], [-4.451, -0.414, 21.067], [-9.443, 1.321, 21.086], [-5.451, 4.796, 21.028]]}, "structure_relaxed_in_r2scan": {"lattice_angstrom": [[-2.007, 10.427, 0.0], [-8.027, -6.951, 0.0], [-0.847, -4.045, 38.078]], "species": ["Hf", "Hf", "Hf", "Hf", "Zn", "Zn", "Zn", "Zn", "Zn", "Zn", "Zn", "Zn", "Zn", "Zn", "Zn", "Zn", "Hf", "Hf", "Ge", "Hf", "Hf", "Ge", "Ge", "Ge", "Ge", "Hf", "Ge", "Ge", "Ge", "Ge", "Hf", "Ge", "Ge", "Ge", "Ge", "Ge", "Ge", "Ge", "Ge", "Ge", "Ge", "Ge", "Ge", "Ge", "Ge", "Ge", "Ge", "Ge", "Ge", "Ge", "Ge", "Ge", "Ge", "Ge", "Ge", "Ge", "Ge", "Ge", "Ge", "Ge", "Ge", "Ge", "Ge", "Ge", "Ge", "Ge", "Ge", "Ge", "Ge", "Ge", "Ge", "Ge", "Ge", "Ge", "Ge", "Ge", "Ge", "Ge", "Ge", "Ge", "Ge", "Ge", "Ge", "Ge", "Ge", "Ge", "Ge", "Ge", "Ge", "Ge", "Ge", "Ge", "Ge", "Ge", "Ge", "Ge", "Ge", "Ge", "Ge", "Ge", "Ge", "Ge", "Ge", "Ge", "Ge", "Ge", "Ge", "Ge", "Ge", "Ge", "Ge", "Ge", "Ge", "Ge", "Ge", "Ge", "Ge", "Ge", "Ge", "Hf", "Ge", "Ge", "Ge", "Ge", "Ge", "Ge", "Ge", "Ge", "Hf", "Hf", "Hf", "Hf", "Zn", "Zn", "Zn", "Zn", "Hf", "Hf", "Hf", "Hf", "Zn", "Zn", "Zn", "Zn", "Zn", "Zn", "Zn", "Zn", "Zn", "Zn", "Zn", "Zn", "Hf", "Hf", "Hf", "Hf", "Zn", "Zn", "Zn", "Zn", "Hf", "Hf", "Hf", "Hf", "Zn", "Zn", "Zn", "Zn", "Zn", "Zn", "Zn", "Zn", "Zn", "Zn", "Zn", "Zn", "Hf", "Hf", "Hf", "Hf", "Zn", "Zn", "Zn", "Zn"], "cartesian_positions_angstrom": [[-4.602, 0.751, -16.487], [-9.614, 2.495, -16.472], [-8.625, -2.7, -16.409], [-5.622, 5.941, -16.327], [-2.045, -0.002, -15.157], [-4.216, -1.891, -15.111], [-8.174, -5.306, -15.056], [-3.551, 7.646, -15.052], [-2.531, 2.467, -15.053], [-9.113, -0.091, -15.02], [-7.108, 1.664, -14.964], [-5.174, 3.356, -15.002], [-3.05, 5.142, -15.034], [-6.636, -1.055, -14.919], [-6.111, -3.6, -14.932], [-7.611, 4.228, -14.873], [-4.67, 0.772, -13.387], [-9.676, 2.426, -13.307], [-2.657, -1.398, -13.246], [-8.634, -2.73, -13.187], [-5.177, 6.047, -12.963], [-3.52, 3.519, -12.96], [-7.057, -5.214, -12.773], [-2.214, 6.542, -12.679], [-7.11, 2.076, -12.478], [-1.733, 1.174, -12.526], [-6.341, -1.244, -12.384], [-5.586, -3.611, -11.479], [-8.196, 0.043, -11.253], [-5.641, 3.646, -11.171], [-3.932, -1.274, -10.967], [-3.051, 9.657, -10.829], [-3.861, 1.683, -10.876], [-1.672, 3.294, -10.866], [-3.905, 7.245, -10.838], [-6.003, -3.481, -8.871], [-8.055, 0.016, -8.709], [-6.055, 3.486, -8.695], [-2.083, 10.366, -8.645], [-4.013, 0.145, -8.623], [-1.975, 3.518, -8.481], [-3.936, 6.89, -8.453], [-8.061, 4.644, -7.878], [-4.011, -2.334, -7.851], [-7.949, -2.284, -7.828], [-6.065, 1.184, -7.806], [-4.056, 4.573, -7.753], [-1.965, 8.108, -7.724], [-1.98, 1.171, -7.734], [-8.027, -2.317, -5.325], [-2.007, 8.11, -5.325], [-6.02, 1.158, -5.325], [-8.027, 4.634, -5.325], [-2.007, 1.158, -5.325], [-4.013, 4.634, -5.325], [-4.013, -2.317, -5.325], [-6.02, -1.158, -4.506], [-8.027, 2.317, -4.506], [-4.013, 2.317, -4.506], [-6.02, 5.793, -4.506], [-8.027, -4.634, -4.506], [-2.007, 5.793, -4.506], [-2.007, -1.158, -4.506], [-6.02, -1.158, -2.048], [-8.027, 2.317, -2.048], [-4.013, 2.317, -2.048], [-6.02, 5.793, -2.048], [-8.027, -4.634, -2.048], [-2.007, 5.793, -2.048], [-2.007, -1.158, -2.048], [-4.013, 0.0, -1.229], [-6.02, 3.476, -1.229], [-2.007, 3.476, -1.229], [-4.013, 6.951, -1.229], [-6.02, -3.476, -1.229], [-8.027, 0.0, -1.229], [-2.007, 10.427, -1.229], [-4.013, 0.0, 1.229], [-6.02, 3.476, 1.229], [-2.007, 3.476, 1.229], [-4.013, 6.951, 1.229], [-6.02, -3.476, 1.229], [-8.027, 0.0, 1.229], [0.0, 0.0, 1.229], [-2.007, 1.158, 2.048], [-4.013, 4.634, 2.048], [-8.027, -2.317, 2.048], [-2.007, 8.11, 2.048], [-4.013, -2.317, 2.048], [-6.02, 1.158, 2.048], [-8.027, 4.634, 2.048], [-2.007, 1.158, 4.506], [-4.013, 4.634, 4.506], [-8.027, -2.317, 4.506], [-2.007, 8.11, 4.506], [-4.013, -2.317, 4.506], [-6.02, 1.158, 4.506], [-8.027, 4.634, 4.506], [-8.027, -4.634, 5.325], [-2.007, 5.793, 5.325], [-6.02, -1.158, 5.325], [-8.027, 2.317, 5.325], [-2.007, -1.158, 5.325], [-4.013, 2.317, 5.325], [-6.02, 5.793, 5.325], [-6.054, -1.286, 7.742], [-6.07, 5.824, 7.728], [-8.043, 2.336, 7.749], [-4.06, 2.354, 7.79], [-2.032, 5.721, 7.808], [-1.99, -1.229, 7.855], [-7.921, -4.642, 7.875], [-8.097, 0.029, 8.561], [-3.991, 0.023, 8.602], [-1.98, 3.379, 8.632], [-6.102, 3.54, 8.635], [-4.058, 6.822, 8.665], [-10.009, 3.422, 8.726], [-5.922, -3.569, 9.005], [-5.998, -0.926, 10.377], [-3.37, -1.531, 10.998], [-6.758, 4.342, 10.953], [-1.881, 2.682, 11.004], [-4.63, 6.104, 11.012], [-8.572, 0.138, 11.042], [-9.211, 2.76, 11.057], [-4.178, 1.034, 11.056], [-7.865, -2.636, 11.208], [-5.281, -3.399, 11.97], [-1.539, 0.177, 12.182], [-6.545, 1.878, 12.217], [-2.344, 5.331, 12.325], [-8.585, 4.427, 12.796], [-3.624, 2.699, 12.828], [-4.278, 7.733, 12.882], [-7.255, -0.933, 12.934], [-5.459, 4.815, 13.337], [-4.472, -0.446, 13.396], [-9.514, 1.356, 13.394], [-8.499, -3.966, 13.386], [-2.487, 1.322, 14.827], [-7.486, 3.075, 14.811], [-3.945, -3.031, 14.834], [-8.94, -1.283, 14.881], [-5.95, -4.741, 14.864], [-4.992, 2.192, 14.887], [-1.941, -1.259, 14.903], [-7.984, -6.502, 14.897], [-2.949, 3.939, 14.921], [-3.423, 6.534, 14.921], [-6.968, 0.474, 14.942], [-6.455, -2.181, 14.958], [-4.444, -0.4, 16.46], [-8.478, -3.857, 16.488], [-5.47, 4.814, 16.438], [-9.44, 1.356, 16.503], [-2.42, 5.392, 16.969], [-6.49, 1.951, 16.953], [-1.454, 0.197, 16.958], [-5.417, -3.304, 16.955], [-4.436, 7.688, 17.416], [-8.494, 4.248, 17.428], [-3.469, 2.488, 17.434], [-7.464, -0.997, 17.479], [-1.93, 6.854, 19.034], [-5.959, 3.363, 19.018], [-0.943, 1.625, 19.044], [-4.953, -1.843, 19.019], [-3.95, 5.12, 19.0], [-7.943, 1.642, 19.058], [-2.946, -0.09, 19.022], [-6.958, -3.586, 19.029], [-1.434, 4.247, 19.05], [-5.457, 0.774, 19.029], [-2.428, 9.469, 19.03], [-6.463, 5.971, 19.001], [-4.422, 7.761, 20.473], [-8.462, 4.222, 20.549], [-3.45, 2.526, 20.509], [-7.458, -0.936, 20.572], [-8.415, -3.871, 21.096], [-4.457, -0.403, 21.073], [-9.456, 1.336, 21.09], [-5.437, 4.815, 21.034]]}}, {"contact_face": "(111)", "contact_strains_percent": [3.1, 3.1], "area_angstrom2": 97.6, "formula": "Ge107Hf31Zn48", "electron_barrier_eV": 0.36, "hole_barrier_eV": 0.29, "interface_energy_J_per_m2": 0.47, "depth_of_the_deepest_atom_whose_bonding_differs_from_the_bulks_angstrom": 4.1, "k_mesh": [4, 4, 1], "largest_force_eV_per_angstrom": 0.117, "relaxation_settled": true, "thickest_mixed_layer_angstrom": 2.2, "contact_atoms": 79, "contact_atoms_over_3.6_angstrom_from_the_semiconductors": 49, "structure_from_the_learned_potential": {"lattice_angstrom": [[-2.007, 10.427, 0.0], [-8.027, -6.951, 0.0], [0.597, -4.277, 38.192]], "species": ["Hf", "Hf", "Hf", "Hf", "Zn", "Zn", "Zn", "Zn", "Zn", "Zn", "Zn", "Zn", "Zn", "Zn", "Zn", "Zn", "Hf", "Hf", "Hf", "Hf", "Ge", "Ge", "Ge", "Ge", "Ge", "Ge", "Hf", "Ge", "Ge", "Ge", "Ge", "Ge", "Ge", "Ge", "Hf", "Ge", "Ge", "Ge", "Ge", "Ge", "Ge", "Ge", "Ge", "Ge", "Ge", "Ge", "Ge", "Ge", "Ge", "Ge", "Ge", "Ge", "Ge", "Ge", "Ge", "Ge", "Ge", "Ge", "Ge", "Ge", "Ge", "Ge", "Ge", "Ge", "Ge", "Ge", "Ge", "Ge", "Ge", "Ge", "Ge", "Ge", "Ge", "Ge", "Ge", "Ge", "Ge", "Ge", "Ge", "Ge", "Ge", "Ge", "Ge", "Ge", "Ge", "Ge", "Ge", "Ge", "Ge", "Ge", "Ge", "Ge", "Ge", "Ge", "Ge", "Ge", "Ge", "Ge", "Ge", "Ge", "Ge", "Ge", "Ge", "Ge", "Ge", "Ge", "Ge", "Ge", "Ge", "Ge", "Ge", "Ge", "Ge", "Ge", "Ge", "Ge", "Ge", "Ge", "Ge", "Hf", "Ge", "Ge", "Ge", "Ge", "Ge", "Ge", "Ge", "Ge", "Ge", "Ge", "Hf", "Hf", "Hf", "Hf", "Zn", "Zn", "Zn", "Zn", "Hf", "Hf", "Hf", "Hf", "Zn", "Zn", "Zn", "Zn", "Zn", "Zn", "Zn", "Zn", "Zn", "Zn", "Zn", "Zn", "Hf", "Hf", "Hf", "Hf", "Zn", "Zn", "Zn", "Zn", "Hf", "Hf", "Hf", "Hf", "Zn", "Zn", "Zn", "Zn", "Zn", "Zn", "Zn", "Zn", "Zn", "Zn", "Zn", "Zn", "Hf", "Hf", "Hf", "Hf", "Zn", "Zn", "Zn", "Zn"], "cartesian_positions_angstrom": [[-8.708, -2.047, -16.412], [-9.716, 3.144, -16.387], [-4.665, 1.383, -16.369], [-5.662, 6.632, -16.338], [-5.103, 3.986, -15.076], [-6.753, -0.264, -15.039], [-7.709, 4.996, -15.039], [-8.203, -4.666, -14.959], [-2.643, 3.117, -14.959], [-7.22, 2.237, -14.962], [-3.139, 5.712, -14.903], [-4.116, -1.198, -14.871], [-9.178, 0.56, -14.88], [-3.686, 8.388, -14.861], [-6.206, -2.94, -14.851], [-2.165, 0.529, -14.698], [-9.489, 3.358, -13.341], [-8.697, -2.032, -13.318], [-4.73, 1.474, -13.185], [-5.5, 6.356, -13.149], [-6.667, 3.773, -12.995], [-3.595, 4.136, -12.795], [-7.092, -4.183, -12.664], [-6.495, -0.565, -12.623], [-2.531, 7.885, -12.416], [-4.101, -1.47, -12.285], [-1.708, 2.133, -12.293], [-6.769, 2.034, -11.261], [-8.614, -0.188, -11.136], [-5.241, -3.45, -11.037], [-0.78, -0.213, -11.013], [-3.891, 6.246, -10.962], [-3.287, 0.375, -10.917], [-1.948, 4.535, -10.846], [-8.167, 4.407, -10.757], [-5.994, 3.502, -8.925], [-5.975, -3.439, -8.649], [-8.033, -0.012, -8.684], [-2.041, 10.376, -8.634], [-2.002, 3.518, -8.597], [-4.002, 0.063, -8.591], [-4.005, 6.941, -8.601], [-7.967, 4.621, -7.825], [-6.048, 1.252, -7.846], [-8.008, -2.3, -7.791], [-3.976, -2.282, -7.79], [-4.059, 4.631, -7.774], [-1.988, 8.071, -7.77], [-1.989, 1.18, -7.761], [-8.027, -2.317, -5.325], [-2.007, 8.11, -5.325], [-6.02, 1.158, -5.325], [-8.027, 4.634, -5.325], [-2.007, 1.158, -5.325], [-4.013, 4.634, -5.325], [-4.013, -2.317, -5.325], [-6.02, -1.158, -4.506], [-8.027, 2.317, -4.506], [-4.013, 2.317, -4.506], [-6.02, 5.793, -4.506], [-8.027, -4.634, -4.506], [-2.007, 5.793, -4.506], [-2.007, -1.158, -4.506], [-6.02, -1.158, -2.048], [-8.027, 2.317, -2.048], [-4.013, 2.317, -2.048], [-6.02, 5.793, -2.048], [-8.027, -4.634, -2.048], [-2.007, 5.793, -2.048], [-2.007, -1.158, -2.048], [-4.013, 0.0, -1.229], [-6.02, 3.476, -1.229], [-2.007, 3.476, -1.229], [-4.013, 6.951, -1.229], [-6.02, -3.476, -1.229], [-8.027, 0.0, -1.229], [-2.007, 10.427, -1.229], [-4.013, 0.0, 1.229], [-6.02, 3.476, 1.229], [-2.007, 3.476, 1.229], [-4.013, 6.951, 1.229], [-6.02, -3.476, 1.229], [-8.027, 0.0, 1.229], [0.0, 0.0, 1.229], [-2.007, 1.158, 2.048], [-4.013, 4.634, 2.048], [-8.027, -2.317, 2.048], [-2.007, 8.11, 2.048], [-4.013, -2.317, 2.048], [-6.02, 1.158, 2.048], [-8.027, 4.634, 2.048], [-2.007, 1.158, 4.506], [-4.013, 4.634, 4.506], [-8.027, -2.317, 4.506], [-2.007, 8.11, 4.506], [-4.013, -2.317, 4.506], [-6.02, 1.158, 4.506], [-8.027, 4.634, 4.506], [-8.027, -4.634, 5.325], [-2.007, 5.793, 5.325], [-6.02, -1.158, 5.325], [-8.027, 2.317, 5.325], [-2.007, -1.158, 5.325], [-4.013, 2.317, 5.325], [-6.02, 5.793, 5.325], [-1.966, -1.112, 7.749], [-6.018, -1.264, 7.76], [-8.084, 2.392, 7.756], [-8.089, -4.658, 7.782], [-6.02, 5.765, 7.807], [-1.936, 5.816, 7.831], [-4.075, 2.331, 7.836], [-7.9, 0.084, 8.566], [-4.108, -0.022, 8.616], [-3.989, 6.923, 8.654], [-6.051, -3.592, 8.69], [-2.048, 3.501, 8.742], [-6.117, 3.48, 8.745], [-7.972, -6.857, 8.887], [-2.006, -1.062, 10.416], [-7.245, 0.631, 10.947], [-3.235, 4.092, 11.06], [-8.635, -3.657, 11.077], [-7.232, 3.337, 11.084], [-5.795, -4.518, 11.096], [-6.622, -1.927, 11.173], [-4.532, -0.274, 11.2], [-3.812, 6.728, 11.204], [-1.72, 8.248, 11.226], [-2.493, 1.462, 11.253], [-7.923, -6.335, 12.052], [-5.027, 2.284, 12.364], [-9.145, -1.188, 12.392], [-4.134, -2.767, 12.471], [-4.264, 5.196, 13.11], [-2.849, -0.146, 13.118], [-7.082, -3.496, 13.154], [-8.11, 1.81, 13.139], [-7.091, 4.657, 13.506], [-2.047, 2.934, 13.542], [-6.157, -0.514, 13.558], [-3.066, 8.131, 13.602], [-4.061, 1.176, 15.023], [-2.59, 5.524, 15.046], [-6.561, 2.056, 15.085], [-8.115, -2.275, 15.095], [-7.591, -4.915, 15.103], [-4.577, 3.753, 15.103], [-8.616, 0.302, 15.095], [-9.099, 2.949, 15.103], [-5.585, -3.14, 15.115], [-3.61, -1.412, 15.117], [-5.102, 6.417, 15.118], [-1.543, 0.337, 15.148], [-2.079, 2.92, 16.653], [-6.091, -0.552, 16.65], [-3.078, 8.131, 16.663], [-7.083, 4.655, 16.636], [-4.087, -2.876, 17.158], [-8.077, -6.344, 17.169], [-5.069, 2.322, 17.147], [-9.125, -1.141, 17.139], [-3.085, 0.024, 17.646], [-7.09, -3.452, 17.648], [-4.084, 5.229, 17.652], [-8.085, 1.761, 17.634], [-6.586, 6.1, 19.223], [-2.576, 9.581, 19.214], [-5.579, 0.905, 19.203], [-1.58, 4.377, 19.211], [-4.59, 7.837, 19.204], [-8.585, 4.374, 19.214], [-3.582, 2.638, 19.225], [-7.606, -0.835, 19.178], [-5.08, -1.718, 19.198], [-1.07, 1.77, 19.21], [-6.077, 3.501, 19.217], [-2.077, 6.975, 19.198], [-3.07, 0.015, 20.699], [-7.094, -3.427, 20.709], [-4.078, 5.239, 20.775], [-8.1, 1.771, 20.699], [-7.064, 4.625, 21.282], [-3.103, 8.065, 21.249], [-6.114, -0.563, 21.194], [-2.077, 2.933, 21.267]]}, "structure_relaxed_in_r2scan": {"lattice_angstrom": [[-2.007, 10.427, 0.0], [-8.027, -6.951, 0.0], [0.578, -4.293, 38.196]], "species": ["Hf", "Hf", "Hf", "Hf", "Zn", "Zn", "Zn", "Zn", "Zn", "Zn", "Zn", "Zn", "Zn", "Zn", "Zn", "Zn", "Hf", "Hf", "Hf", "Hf", "Ge", "Ge", "Ge", "Ge", "Ge", "Ge", "Hf", "Ge", "Ge", "Ge", "Ge", "Ge", "Ge", "Ge", "Hf", "Ge", "Ge", "Ge", "Ge", "Ge", "Ge", "Ge", "Ge", "Ge", "Ge", "Ge", "Ge", "Ge", "Ge", "Ge", "Ge", "Ge", "Ge", "Ge", "Ge", "Ge", "Ge", "Ge", "Ge", "Ge", "Ge", "Ge", "Ge", "Ge", "Ge", "Ge", "Ge", "Ge", "Ge", "Ge", "Ge", "Ge", "Ge", "Ge", "Ge", "Ge", "Ge", "Ge", "Ge", "Ge", "Ge", "Ge", "Ge", "Ge", "Ge", "Ge", "Ge", "Ge", "Ge", "Ge", "Ge", "Ge", "Ge", "Ge", "Ge", "Ge", "Ge", "Ge", "Ge", "Ge", "Ge", "Ge", "Ge", "Ge", "Ge", "Ge", "Ge", "Ge", "Ge", "Ge", "Ge", "Ge", "Ge", "Ge", "Ge", "Ge", "Ge", "Ge", "Ge", "Hf", "Ge", "Ge", "Ge", "Ge", "Ge", "Ge", "Ge", "Ge", "Ge", "Ge", "Hf", "Hf", "Hf", "Hf", "Zn", "Zn", "Zn", "Zn", "Hf", "Hf", "Hf", "Hf", "Zn", "Zn", "Zn", "Zn", "Zn", "Zn", "Zn", "Zn", "Zn", "Zn", "Zn", "Zn", "Hf", "Hf", "Hf", "Hf", "Zn", "Zn", "Zn", "Zn", "Hf", "Hf", "Hf", "Hf", "Zn", "Zn", "Zn", "Zn", "Zn", "Zn", "Zn", "Zn", "Zn", "Zn", "Zn", "Zn", "Hf", "Hf", "Hf", "Hf", "Zn", "Zn", "Zn", "Zn"], "cartesian_positions_angstrom": [[-8.695, -2.041, -16.417], [-9.706, 3.178, -16.379], [-4.658, 1.396, -16.356], [-5.656, 6.634, -16.337], [-5.098, 3.98, -15.091], [-6.759, -0.282, -15.002], [-7.684, 5.022, -15.036], [-8.198, -4.649, -14.967], [-2.63, 3.123, -14.926], [-7.207, 2.247, -14.974], [-3.151, 5.717, -14.865], [-4.12, -1.194, -14.853], [-9.177, 0.572, -14.887], [-3.705, 8.389, -14.858], [-6.214, -2.945, -14.855], [-2.161, 0.532, -14.678], [-9.474, 3.368, -13.355], [-8.716, -2.042, -13.322], [-4.713, 1.428, -13.162], [-5.533, 6.368, -13.144], [-6.614, 3.752, -12.985], [-3.698, 4.085, -12.764], [-7.099, -4.202, -12.666], [-6.537, -0.552, -12.591], [-2.553, 7.872, -12.451], [-4.138, -1.466, -12.287], [-1.712, 2.134, -12.286], [-6.667, 1.99, -11.224], [-8.577, -0.187, -11.077], [-5.229, -3.494, -11.027], [-0.786, -0.253, -11.02], [-3.897, 6.259, -10.955], [-3.283, 0.342, -10.901], [-1.962, 4.539, -10.85], [-8.153, 4.354, -10.778], [-5.998, 3.508, -8.908], [-5.971, -3.455, -8.646], [-8.048, -0.008, -8.628], [-2.043, 10.406, -8.642], [-2.02, 3.531, -8.579], [-3.993, 0.053, -8.583], [-3.998, 6.946, -8.59], [-7.941, 4.612, -7.809], [-6.031, 1.244, -7.851], [-8.006, -2.315, -7.791], [-3.97, -2.286, -7.786], [-4.076, 4.635, -7.77], [-1.998, 8.101, -7.769], [-1.986, 1.185, -7.763], [-8.027, -2.317, -5.325], [-2.007, 8.11, -5.325], [-6.02, 1.158, -5.325], [-8.027, 4.634, -5.325], [-2.007, 1.158, -5.325], [-4.013, 4.634, -5.325], [-4.013, -2.317, -5.325], [-6.02, -1.158, -4.506], [-8.027, 2.317, -4.506], [-4.013, 2.317, -4.506], [-6.02, 5.793, -4.506], [-8.027, -4.634, -4.506], [-2.007, 5.793, -4.506], [-2.007, -1.158, -4.506], [-6.02, -1.158, -2.048], [-8.027, 2.317, -2.048], [-4.013, 2.317, -2.048], [-6.02, 5.793, -2.048], [-8.027, -4.634, -2.048], [-2.007, 5.793, -2.048], [-2.007, -1.158, -2.048], [-4.013, 0.0, -1.229], [-6.02, 3.476, -1.229], [-2.007, 3.476, -1.229], [-4.013, 6.951, -1.229], [-6.02, -3.476, -1.229], [-8.027, 0.0, -1.229], [-2.007, 10.427, -1.229], [-4.013, 0.0, 1.229], [-6.02, 3.476, 1.229], [-2.007, 3.476, 1.229], [-4.013, 6.951, 1.229], [-6.02, -3.476, 1.229], [-8.027, 0.0, 1.229], [0.0, 0.0, 1.229], [-2.007, 1.158, 2.048], [-4.013, 4.634, 2.048], [-8.027, -2.317, 2.048], [-2.007, 8.11, 2.048], [-4.013, -2.317, 2.048], [-6.02, 1.158, 2.048], [-8.027, 4.634, 2.048], [-2.007, 1.158, 4.506], [-4.013, 4.634, 4.506], [-8.027, -2.317, 4.506], [-2.007, 8.11, 4.506], [-4.013, -2.317, 4.506], [-6.02, 1.158, 4.506], [-8.027, 4.634, 4.506], [-8.027, -4.634, 5.325], [-2.007, 5.793, 5.325], [-6.02, -1.158, 5.325], [-8.027, 2.317, 5.325], [-2.007, -1.158, 5.325], [-4.013, 2.317, 5.325], [-6.02, 5.793, 5.325], [-1.929, -1.096, 7.764], [-5.996, -1.278, 7.773], [-8.087, 2.397, 7.75], [-8.085, -4.684, 7.772], [-5.987, 5.774, 7.785], [-1.928, 5.821, 7.834], [-4.048, 2.328, 7.846], [-7.884, 0.087, 8.524], [-4.081, -0.025, 8.612], [-3.972, 6.938, 8.63], [-6.026, -3.635, 8.63], [-2.013, 3.5, 8.719], [-6.104, 3.482, 8.69], [-7.943, -6.862, 8.942], [-2.026, -1.045, 10.451], [-7.257, 0.63, 10.898], [-3.269, 4.089, 11.037], [-8.658, -3.619, 11.074], [-7.183, 3.392, 11.031], [-5.774, -4.484, 11.035], [-6.659, -1.894, 11.209], [-4.572, -0.289, 11.18], [-3.815, 6.714, 11.171], [-1.738, 8.23, 11.189], [-2.472, 1.483, 11.245], [-7.893, -6.32, 11.968], [-5.019, 2.284, 12.367], [-9.164, -1.147, 12.451], [-4.14, -2.759, 12.471], [-4.26, 5.185, 13.103], [-2.87, -0.119, 13.1], [-7.085, -3.51, 13.145], [-8.113, 1.82, 13.094], [-7.09, 4.661, 13.48], [-2.031, 2.957, 13.554], [-6.162, -0.488, 13.593], [-3.087, 8.148, 13.588], [-4.076, 1.191, 15.02], [-2.608, 5.542, 15.056], [-6.574, 2.077, 15.072], [-8.118, -2.264, 15.101], [-7.61, -4.891, 15.122], [-4.599, 3.768, 15.108], [-8.623, 0.318, 15.082], [-9.112, 2.973, 15.055], [-5.59, -3.13, 15.098], [-3.625, -1.398, 15.116], [-5.112, 6.433, 15.101], [-1.557, 0.338, 15.156], [-2.112, 2.913, 16.647], [-6.099, -0.55, 16.67], [-3.088, 8.127, 16.645], [-7.103, 4.668, 16.626], [-4.095, -2.876, 17.159], [-8.082, -6.366, 17.165], [-5.086, 2.325, 17.148], [-9.13, -1.14, 17.142], [-3.084, 0.031, 17.648], [-7.118, -3.45, 17.662], [-4.09, 5.25, 17.66], [-8.092, 1.784, 17.599], [-6.599, 6.097, 19.236], [-2.59, 9.579, 19.218], [-5.578, 0.896, 19.202], [-1.594, 4.376, 19.22], [-4.595, 7.824, 19.207], [-8.608, 4.372, 19.229], [-3.589, 2.632, 19.223], [-7.617, -0.843, 19.192], [-5.097, -1.733, 19.203], [-1.086, 1.767, 19.215], [-6.094, 3.493, 19.222], [-2.084, 6.969, 19.209], [-3.087, -0.016, 20.72], [-7.107, -3.435, 20.733], [-4.094, 5.211, 20.784], [-8.118, 1.75, 20.684], [-7.075, 4.609, 21.292], [-3.128, 8.057, 21.262], [-6.12, -0.559, 21.201], [-2.105, 2.921, 21.287]]}}], "notes_on_the_results": {"notes": ["in all of its cells the two crystals have mixed, so the interface isn't abrupt: the barrier there is that of the mixed layer found, and not of the contact's own crystal and face, and the interface energy includes the heat of that reaction, as far as this thin cell and short search let it go", "the search could add or remove atoms at the chemical potentials given, as if from a reservoir, and the interface energy includes what that gained; had the two crystals been their only source, with pure elements left over, the same cells would give 0.65 J/m², or less if those elements reacted in turn"]}, "run_times": ["structure search with the learned potential PET-MAD, 2 runs (184 to 186 atoms): 613 to 1,098 s each on 16 vCPUs (AMD EPYC, Intel Xeon).", "r²SCAN relaxation in our DFT code, 2 runs (184 to 186 atoms): 178 to 341 s each on 60 vCPUs (AMD EPYC).", "r²SCAN single point in our DFT code (184 atoms): 942 s on 60 vCPUs (AMD EPYC).", "r²SCAN single point in our DFT code (186 atoms): 412 s on 60 vCPUs (AMD EPYC)."]}